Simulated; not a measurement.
{"step": "Ti(N(CH3)2)(NH2)(Cp)* → Ti(N(CH3)2)Cp(NH)* + H*", "abbreviations": {"Cp": "cyclopentadienyl, C5H5"}, "face": "TiN(100)", "about": "Part of a network of reactions for the thermal atomic layer deposition of TiN on itself. The slab was cut from the crystal at rev-vdW-DF2's lattice (a = 4.230 Å), and is 6.4 Å thick, with its lowest 50% of atoms held and N and Ti outermost. In rev-vdW-DF2 it had the lowest surface energy of 6 endings with the film's own formula, of 6 low-index faces that aren't polar, each in its smallest cell. In rev-vdW-DF2's tests of this slab with Cl, CO and an adatom, a finer k-mesh than the energies' moved an energy of adsorption by up to 0.03 eV (1.4%), a wider cell (where the site was the same) by 0.010 eV (0.5%), and more held layers by 0.12 eV (6.2%), where the percentages are of those energies' mean size. Its low work function can bring the program's warning of density in the vacuum, but 7.5 Å more vacuum moved the energies of NH₃, NH₂ and Br by under 0.001 eV (0.1% of their binding). Vibrations are taken on a rigid slab, so by the reduced mass the stretch of a bond to one of its N, other than H's, can be a quarter or more too low.", "method": "Plane-wave PAW DFT in our DFT code. rev-vdW-DF2 made the structures and vibrations, from starts that learned potentials proposed, and r²SCAN+rVV10, optB88-vdW and RPBE are single points on those structures. optB88-vdW is close kin to rev-vdW-DF2, so their agreement shows little, and RPBE has no dispersion, so it binds large fragments too weakly. A star marks what is adsorbed. Each fragment is alone in its cell on a clean face, where a film that grows is crowded and rough. Energies are electronic, with no zero-point energy unless they say so. The slab is Ti60N60, with its lowest 60 atoms held, in a cell of 1.34 nm² by 25 Å, with a dipole correction. Its k-mesh is 2×2 shifted for structures and 2×2 shifted for energies, which are extrapolated from a Gaussian smearing of 0.2 eV. Each energy had a search for lower electronic states. rev-vdW-DF2's also tested for a magnet, and the other methods have spin only where it found one. Wavenumbers are with the slab held still, so by the reduced mass the stretch of a bond to one of its atoms is too low, by up to about half where that atom is much the lighter. Reactants and products are each at their lowest found, and apart, from runs that aren't among those timed here. Atoms count as bonded within 1.22 times the sum of their covalent radii plus 0.1 Å, and hollows of different stacking aren't told apart.", "search": "The learned potential PET-MAD began 18 scans and 40 guesses with the bonds half made, and refined the lowest, which it also tried at 24 other places. Another learned potential climbed from 32 copies of the lowest tops. DFT tried 2 of the lowest paths, and a lower one may exist. Moves between sites and conformers are taken to be faster than the step. One calculator jumped between all these structures, which is the likely cause of any warning on its trajectory's energy.", "known_errors": ["Against 15 barriers of small molecules on Ru, Rh, Ir and NiAl, derived from measurements (three are those of functionals that match molecular beams, one of them RPBE), the mean absolute error was 0.41 eV (46% of the mean size) in rev-vdW-DF2, 0.50 (55%) in r²SCAN+rVV10, 0.35 (39%) in optB88-vdW and 0.16 (18%) in RPBE. On average rev-vdW-DF2 put the 7 from the gas 0.56 eV (77%) too low, the 5 splittings on the surface 0.29 eV (31%) too low and the 3 recombinations 0.28 eV (22%) too high. In rev-vdW-DF2, 29 differences between them of over 0.2 eV (0.87 on average) were 58% off, and 86% had the right sign. So rev-vdW-DF2 missed our pass mark (0.2 eV and 25%, with differences under 50% off and 85% right in sign). RPBE met it. Trends between faces are barely tested. No measured case had a halogen, a precursor or a large ligand, or was on Mo or a silicide.", "In all 26 whole reactions that were checked against tabulated enthalpies (of metal halides, carbonyls and RuO₄), all four methods put the way from the gaseous precursor to the film too far uphill, by a mean 1.6 to 1.9 eV a molecule (47% to 57% of the mean size). Their spread doesn't show this error, and how it's shared among the steps is unknown.", "A random 162 steps were searched again on PET-MAD alone, about three times as hard and from another seed. In rev-vdW-DF2 its top was over 0.1 eV lower (about 14% of a typical barrier) in 24, and that much higher in 11. Only 10 of the lower ones were converged saddles that lead to the products, and those were at most 0.5 eV lower.", "As a test of the program alone, VASP made r²SCAN+rVV10 single points on the same structures for 1099 steps of smaller fragments without spin. Its barriers differed from our DFT code's by a mean 0.004 eV (0.6% of their mean size), and by at most 0.03."], "outcome": "The top is a saddle that was converged on DFT's forces, with a negative curvature along its mode. DFT relaxations from its two sides gave the structures before and after it. Those could stop at 0.05 eV/Å, so either may be a shelf and no true minimum.", "top_above_the_reactants_eV": {"rev-vdW-DF2": 0.93, "r²SCAN+rVV10": 0.97, "optB88-vdW": 0.99, "RPBE": 0.98, "range": "0.06 eV, 6% of their mean size (0.06 eV without RPBE)"}, "reaction_energy_eV": {"rev-vdW-DF2": 0.34, "r²SCAN+rVV10": 0.18, "optB88-vdW": 0.24, "RPBE": 0.26, "range": "0.16 eV, 63% of their mean size (0.16 eV without RPBE)", "signs": "agree"}, "rates": {"about": "By transition-state theory, at kT/h over the highest in free energy of the top and the two sides, with no tunnelling, diffusion or count of equivalent paths. Where two fragments meet, a constant is per site, and is to be multiplied by both coverages. The adsorbate's atoms vibrate harmonically on a rigid slab, with imaginary modes and those under 50 cm⁻¹ raised to that, which understates the entropy of what is loosely bound.", "°C": [200, 300, 400], "forward": {"rev-vdW-DF2_zero_point_change_to_the_top_eV": -0.15, "rev-vdW-DF2_prefactor_over_the_top_at_300_°C_per_s": "3.6e+12", "log10_rate_constant_per_s": {"rev-vdW-DF2": [4.2, 5.7, 6.7], "r²SCAN+rVV10": [3.8, 5.3, 6.4], "optB88-vdW": [3.5, 5.1, 6.3], "RPBE": [3.6, 5.2, 6.3], "range": [0.7, 0.6, 0.4], "range_without_RPBE": [0.7, 0.6, 0.4]}}, "backward": {"rev-vdW-DF2_zero_point_change_to_the_top_eV": 0.01, "rev-vdW-DF2_prefactor_over_the_top_at_300_°C_per_s": "5.5e+12", "log10_rate_constant_per_s": {"rev-vdW-DF2": [6.3, 7.5, 8.2], "r²SCAN+rVV10": [4.2, 5.7, 6.8], "optB88-vdW": [4.6, 6.1, 7.1], "RPBE": [4.9, 6.2, 7.2], "range": [2.1, 1.8, 1.4], "range_without_RPBE": [2.1, 1.8, 1.4]}}}, "in_rev-vdW-DF2": {"apart": {"Ti(N(CH3)2)(NH2)(Cp)*": "Ti to 1 N and 4 Ti; N to 1 Ti (×2)", "Ti(N(CH3)2)Cp(NH)*": "Ti to 1 N and 4 Ti; N to 1 Ti (×2)", "H*": "H to 1 Ti"}, "along_the_path": {"before": {"eV_against_the_top_on_the_structures_mesh": -0.94, "parting_N21–H22_Å": 1.02, "bonded": "Ti to 1 N and 4 Ti; N to 1 Ti (×2)"}, "top": {"eV_against_the_top_on_the_structures_mesh": 0.0, "parting_N21–H22_Å": 1.38, "bonded": "Ti to 1 N and 4 Ti; N to 1 Ti (×2); H to 1 N and 1 Ti"}, "after": {"eV_against_the_top_on_the_structures_mesh": -0.32, "parting_N21–H22_Å": 2.09, "bonded": "Ti to 1 N and 4 Ti; N to 1 Ti (×2); H to 1 N"}}, "at_the_top": {"bonds_to_the_slab_Å": {"Ti1–N(s)": [2.02], "Ti1–Ti(s)": [2.95, 2.96, 3.16, 3.19], "N6–Ti(s)": [2.21], "N21–Ti(s)": [2.09], "H22–N(s)": [1.28], "H22–Ti(s)": [2.04]}, "own_bonds_Å": {"Ti1–N6": 2.13, "C2–N6": 1.47, "N6–C7": 1.47, "Ti1–C11": 2.39, "Ti1–C13": 2.43, "C11–C13": 1.41, "Ti1–C15": 2.44, "C13–C15": 1.42, "Ti1–C17": 2.4, "C15–C17": 1.41, "Ti1–C19": 2.35, "C11–C19": 1.44, "C17–C19": 1.42, "Ti1–N21": 1.93}, "bader_charge_e": -0.07, "bader_charges_e": {"Ti1": 1.69, "C2": 0.3, "N6": -1.15, "C7": 0.31, "C11": -0.19, "C13": -0.12, "C15": -0.14, "C17": -0.11, "C19": -0.2, "N21": -1.32}, "work_function_eV": {"clean": 3.18, "with_it": 2.99}, "d_band_centre_of_the_bonded_atoms_when_clean_eV": 0.79, "largest_move_of_a_slab_atom_Å": 0.19, "wavenumbers_cm-1": "1418i 56 80 83 97 112 160 175 195 219 257 260 286 295 317 334 356 377 431 470 498 563 597 599 633 699 768 775 782 825 827 873 884 912 982 998 1020 1042 1050 1061 1082 1099 1111 1115 1201 1234 1345 1359 1366 1391 1415 1418 1424 1432 1434 1440 1456 2805 2823 2880 2883 3016 3043 3089 3102 3126 3149 3161 3392", "structure_Å": "Ti1 0.00 0.00 2.09; C2 2.36 1.70 2.83; H3 2.29 1.65 3.94; H4 3.00 2.58 2.60; H5 2.86 0.80 2.47; N6 1.03 1.85 2.22; C7 0.44 3.07 2.79; H8 -0.59 3.21 2.44; H9 0.45 3.04 3.90; H10 1.05 3.96 2.49; C11 -2.23 0.20 2.92; H12 -3.05 0.67 2.38; C13 -1.41 0.81 3.90; H14 -1.44 1.86 4.18; C15 -0.56 -0.17 4.46; H16 0.20 0.00 5.22; C17 -0.85 -1.41 3.84; H18 -0.36 -2.36 4.03; C19 -1.88 -1.19 2.87; H20 -2.38 -1.97 2.30; N21 1.36 -1.36 1.98; H22 0.88 -2.37 1.17; H23 1.92 -1.80 2.72; Ti(s) -2.00 1.14 -0.12; Ti(s) -1.32 -1.83 -0.12; Ti(s) 1.80 -0.99 -0.03; Ti(s) 0.96 1.87 0.01; N(s) -0.15 0.01 0.07; N(s) 0.57 -2.93 0.06"}}, "notes": ["Whatever has over nine atoms other than H is in a wider cell than the rest. Each energy is taken against its own cell's clean slab."], "run_times": ["a search for a fragment's poses with the learned potential PET-MAD (143 atoms): 1,071 s on 16 vCPUs (AMD EPYC).", "a search for a step's saddles with the learned potential PET-MAD (143 atoms): 1,505 s on 16 vCPUs (Intel Xeon).", "rev-vdW-DF2 search for a saddle and its ends in our DFT code, with the learned potential PET-MAD choosing the steps (143 atoms): 1,126 s on 16 vCPUs (AMD EPYC).", "rev-vdW-DF2 relaxation of a slab in our DFT code (120 atoms): 53 s on 16 vCPUs (AMD EPYC).", "rev-vdW-DF2 single point on a slab in our DFT code, with a search for lower electronic states, 3 runs (120 to 143 atoms): 85 to 949 s each on 16 vCPUs (AMD EPYC, Intel Xeon).", "r²SCAN+rVV10 single point on a slab in our DFT code, with a search for lower electronic states, 2 runs (120 to 143 atoms): 297 to 395 s each on 16 vCPUs (Intel Xeon).", "optB88-vdW single point on a slab in our DFT code, with a search for lower electronic states, 2 runs (120 to 143 atoms): 40 to 63 s each on 16 vCPUs (AMD EPYC).", "RPBE single point on a slab in our DFT code, with a search for lower electronic states, 2 runs (120 to 143 atoms): 45 to 102 s each on 16 vCPUs (Intel Xeon).", "searches for saddles and their ends with a learned potential, and not DFT (143 atoms): 18 s on one shared H100.", "rev-vdW-DF2 force constants of an adsorbate by finite differences in our DFT code, 4 runs (143 atoms): 885 to 2,096 s each on 16 vCPUs (AMD EPYC, Intel Xeon)."]}